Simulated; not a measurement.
{"material": "amorphous Ge₀.₉Ga₀.₁O₁.₉₅ on 4H-SiC", "family": "amorphous insulators on GaN and silicon carbide", "design": {"channel": "4H-SiC", "host": "Ge", "guest": "Ga", "share": 0.1, "nitrogen": 0}, "what": "one cell of amorphous Ge₀.₉Ga₀.₁O₁.₉₅", "formula": "Ga4Ge35O76", "method": "Quenched from the melt with the learned potential PET-MAD, which also gave the vibrations, and relaxed with its cell in r²SCAN (our DFT code). The gap with vibrations is from one snapshot, so its difference from the gap at rest is noisy. A gap is at Γ. It passes over one filled level for every 20 anions, and up to as many empty ones that are spread over fewer than ten atoms. The optical permittivity is from r²SCAN in VASP.", "check_against_measurements": {"summary": "Barriers for holes were compared with 18 photoemission values from three groups, mostly of simple oxides on GaN. A change of insulator within one group's values was 0.63 eV off, against 1.03 eV for predicting no change, but among the metal oxides alone it was hardly better than predicting no change. Barriers for electrons failed the same check (1.6 eV off, no better than no change), and oxynitrides, the interface's own dipole and the other properties are unchecked.", "properties": {"barrier for holes": {"bar": "missed, with an error in a change of 0.63 eV, where 0.5 was allowed and predicting no change gives 1.03", "least_change_taken_as_resolved": "0.65 eV"}}, "failed": {"barrier for electrons": "an error in a change of 1.63 eV, against a bar of 0.50 and 1.60 for predicting no change"}}, "known_limit": "Against 12 measured cases on GaN and SiC, ten of this method's conduction edges were within about 0.8 eV, as often high as low. MgO's was about 3 eV too low, and that of an oxide of Al and Ti 1.5 eV too high. So a change in the barrier for electrons between insulators was no better than predicting none.", "caveats": ["By our own rule, a cell is partly crystallised if its cations' strongest Bragg peak is over half a perfect crystal's. Glassy ones have 0.15 to 0.4 of it, and some lie between.", "The hybrid's gaps of these glasses can miss those of real films by about 2 eV either way. Silica's is 9.9 eV against a measured 8.9 (Afanas'ev and Stesmans, 2000), and MgO's barriers on GaN are 2.3 eV for holes and 0.1 for electrons, against a measured 1.2 and 2.8 (Supardan and colleagues, 2019)."], "quench_ps": 14.7, "partly_crystallised": false, "density_g_cm3": 3.569, "optical_permittivity_zz": 2.566, "gap_ev": {"r2scan": 3.691, "hse06": 4.906, "dielectric_dependent_pbe0": 7.158, "dielectric_dependent_pbe0_with_vibrations": 6.728}, "cations": {"Ga": {"anions_around": 4.0, "median_bond_angstrom": 1.804}, "Ge": {"anions_around": 4.0, "median_bond_angstrom": 1.75}}, "largest_force_left_ev_angstrom": 0.014, "structure_from_learned_potential": {"lattice_angstrom": [[12.312, 0.0, 0.0], [0.0, 12.312, 0.0], [0.0, 0.0, 12.312]], "sites_fractional": [["Ge", 0.9354, 0.3716, 0.5832], ["O", 0.6067, 0.1288, 0.8227], ["O", 0.7398, 0.5649, 0.5588], ["O", 0.5539, 0.5189, 0.1003], ["O", 0.3543, 0.7241, 0.3075], ["O", 0.3531, 0.4856, 0.5131], ["Ge", 0.8893, 0.7038, 0.9577], ["Ga", 0.4126, 0.4174, 0.8477], ["O", 0.4006, 0.3267, 0.3388], ["Ge", 0.0421, 0.9835, 0.3039], ["O", 0.0944, 0.4261, 0.1544], ["O", 0.0706, 0.0978, 0.3853], ["Ge", 0.2548, 0.9698, 0.9136], ["Ge", 0.1375, 0.7695, 0.0234], ["O", 0.2122, 0.8046, 0.1369], ["O", 0.9298, 0.6469, 0.8317], ["O", 0.9962, 0.7624, 0.0313], ["Ge", 0.1843, 0.1136, 0.131], ["O", 0.0446, 0.0476, 0.82], ["O", 0.5544, 0.5219, 0.4278], ["Ge", 0.6651, 0.8836, 0.4516], ["Ge", 0.0176, 0.1372, 0.5102], ["O", 0.4029, 0.6893, 0.0694], ["O", 0.2118, 0.2107, 0.7332], ["Ge", 0.5456, 0.6513, 0.0556], ["Ge", 0.1667, 0.5064, 0.2461], ["O", 0.2346, 0.0783, 0.003], ["O", 0.9041, 0.9816, 0.2735], ["O", 0.5906, 0.8146, 0.3513], ["O", 0.6405, 0.3259, 0.1248], ["O", 0.4601, 0.8936, 0.172], ["O", 0.3926, 0.9357, 0.928], ["O", 0.2509, 0.0006, 0.7743], ["O", 0.2857, 0.5316, 0.172], ["Ge", 0.6683, 0.7684, 0.8578], ["Ge", 0.0085, 0.3135, 0.1674], ["O", 0.6208, 0.7292, 0.1449], ["O", 0.7928, 0.8003, 0.9159], ["O", 0.8753, 0.1174, 0.4994], ["Ge", 0.3072, 0.3794, 0.4306], ["Ge", 0.6946, 0.5202, 0.4313], ["O", 0.956, 0.293, 0.2997], ["Ge", 0.4015, 0.2446, 0.2224], ["O", 0.164, 0.8628, 0.9212], ["O", 0.0864, 0.8606, 0.3584], ["O", 0.6777, 0.7174, 0.7247], ["Ge", 0.5501, 0.1269, 0.6947], ["Ga", 0.8458, 0.6216, 0.1901], ["O", 0.6512, 0.1398, 0.5947], ["O", 0.1992, 0.7033, 0.4723], ["Ga", 0.4552, 0.8538, 0.5963], ["Ge", 0.8797, 0.4061, 0.342], ["Ge", 0.1475, 0.0838, 0.726], ["Ge", 0.2998, 0.5852, 0.042], ["O", 0.8819, 0.7497, 0.2541], ["Ge", 0.0893, 0.7204, 0.3843], ["O", 0.6264, 0.1156, 0.0392], ["O", 0.7473, 0.5054, 0.7751], ["Ge", 0.7902, 0.1671, 0.6033], ["Ge", 0.8501, 0.7246, 0.3899], ["Ge", 0.327, 0.7579, 0.4394], ["O", 0.5956, 0.887, 0.5704], ["Ge", 0.3181, 0.2748, 0.6642], ["O", 0.122, 0.0007, 0.1885], ["O", 0.1016, 0.6299, 0.2733], ["O", 0.7402, 0.3964, 0.3779], ["O", 0.5168, 0.1621, 0.2352], ["O", 0.5365, 0.5377, 0.662], ["O", 0.8994, 0.4937, 0.2349], ["O", 0.3666, 0.5066, 0.9511], ["O", 0.4122, 0.3258, 0.1057], ["O", 0.3316, 0.3987, 0.7324], ["O", 0.0821, 0.2077, 0.1105], ["O", 0.4534, 0.2276, 0.6711], ["O", 0.8199, 0.6195, 0.0477], ["O", 0.183, 0.6387, 0.9848], ["Ge", 0.7695, 0.0211, 0.2761], ["O", 0.603, 0.8934, 0.8629], ["O", 0.5875, 0.6676, 0.9221], ["Ge", 0.5876, 0.8515, 0.2134], ["O", 0.914, 0.4512, 0.9174], ["O", 0.755, 0.6198, 0.3478], ["O", 0.2843, 0.1658, 0.2177], ["O", 0.4728, 0.0069, 0.7021], ["O", 0.8914, 0.3099, 0.0882], ["O", 0.8423, 0.1018, 0.7169], ["O", 0.0338, 0.2694, 0.5634], ["O", 0.8238, 0.0684, 0.9297], ["O", 0.6942, 0.9405, 0.1845], ["O", 0.7032, 0.0109, 0.4014], ["O", 0.0925, 0.0547, 0.5992], ["O", 0.3527, 0.885, 0.4943], ["O", 0.9658, 0.4607, 0.689], ["Ge", 0.7017, 0.1455, 0.9243], ["Ge", 0.5323, 0.3861, 0.0545], ["O", 0.4296, 0.6953, 0.527], ["O", 0.4288, 0.8033, 0.7328], ["O", 0.7522, 0.1554, 0.2331], ["O", 0.1925, 0.429, 0.3629], ["Ge", 0.9205, 0.1122, 0.8342], ["O", 0.53, 0.3641, 0.9136], ["Ge", 0.471, 0.9106, 0.8129], ["Ge", 0.6353, 0.1887, 0.1608], ["Ge", 0.4697, 0.5589, 0.5359], ["Ga", 0.3516, 0.7951, 0.1792], ["O", 0.789, 0.8159, 0.4759], ["O", 0.9703, 0.686, 0.4545], ["O", 0.2757, 0.2807, 0.5282], ["O", 0.9357, 0.4504, 0.4655], ["Ge", 0.6724, 0.5822, 0.6832], ["O", 0.7459, 0.2814, 0.9136], ["O", 0.9642, 0.2432, 0.8665], ["Ge", 0.8776, 0.3203, 0.9493], ["Ge", 0.8891, 0.5158, 0.7952], ["O", 0.809, 0.3088, 0.6094]]}, "structure_after_r2scan": {"lattice_angstrom": [[12.118, -0.171, -0.089], [-0.171, 12.59, -0.178], [-0.089, -0.178, 12.317]], "sites_fractional": [["Ge", 0.9391, 0.3667, 0.5877], ["O", 0.5906, 0.1314, 0.8248], ["O", 0.7453, 0.5768, 0.5525], ["O", 0.5585, 0.5232, 0.0992], ["O", 0.3614, 0.7225, 0.3036], ["O", 0.3508, 0.4868, 0.5186], ["Ge", 0.8893, 0.6997, 0.9635], ["Ga", 0.4082, 0.4103, 0.8561], ["O", 0.3972, 0.332, 0.3457], ["Ge", 0.0437, 0.981, 0.3067], ["O", 0.0976, 0.416, 0.1524], ["O", 0.0745, 0.0934, 0.3921], ["Ge", 0.2536, 0.9678, 0.9151], ["Ge", 0.1396, 0.769, 0.0255], ["O", 0.2151, 0.8103, 0.1392], ["O", 0.9337, 0.6442, 0.8379], ["O", 0.9969, 0.7651, 0.0363], ["Ge", 0.1795, 0.1118, 0.1328], ["O", 0.0382, 0.0523, 0.8288], ["O", 0.5532, 0.5237, 0.4225], ["Ge", 0.6708, 0.8854, 0.447], ["Ge", 0.0161, 0.135, 0.514], ["O", 0.4036, 0.6857, 0.0691], ["O", 0.208, 0.2064, 0.7339], ["Ge", 0.5472, 0.6503, 0.0513], ["Ge", 0.165, 0.5052, 0.2449], ["O", 0.2325, 0.0739, 0.0067], ["O", 0.9039, 0.9846, 0.2734], ["O", 0.5993, 0.8133, 0.3429], ["O", 0.6444, 0.3316, 0.1341], ["O", 0.4644, 0.8925, 0.1688], ["O", 0.3948, 0.9408, 0.926], ["O", 0.2438, 0.9996, 0.7775], ["O", 0.2859, 0.5306, 0.1721], ["Ge", 0.6681, 0.7665, 0.8594], ["Ge", 0.0062, 0.3073, 0.166], ["O", 0.6275, 0.7348, 0.1344], ["O", 0.7932, 0.7938, 0.9259], ["O", 0.8712, 0.1199, 0.4959], ["Ge", 0.3002, 0.3825, 0.4343], ["Ge", 0.6958, 0.5252, 0.4262], ["O", 0.9533, 0.2934, 0.2979], ["Ge", 0.3993, 0.2521, 0.2275], ["O", 0.169, 0.8551, 0.9208], ["O", 0.0843, 0.8596, 0.3569], ["O", 0.6864, 0.7187, 0.7258], ["Ge", 0.5433, 0.1217, 0.6916], ["Ga", 0.8533, 0.6151, 0.1926], ["O", 0.6457, 0.1388, 0.5943], ["O", 0.2024, 0.7062, 0.4653], ["Ga", 0.4631, 0.8557, 0.5975], ["Ge", 0.8841, 0.4065, 0.3449], ["Ge", 0.1407, 0.0813, 0.7323], ["Ge", 0.2961, 0.5827, 0.0434], ["O", 0.8908, 0.7456, 0.2518], ["Ge", 0.0901, 0.7214, 0.3777], ["O", 0.6188, 0.1264, 0.0416], ["O", 0.7502, 0.5068, 0.7661], ["Ge", 0.7875, 0.1662, 0.6023], ["Ge", 0.8525, 0.7274, 0.3861], ["Ge", 0.3343, 0.7572, 0.4356], ["O", 0.6066, 0.8828, 0.5682], ["Ge", 0.3127, 0.2688, 0.6608], ["O", 0.1246, 0.9995, 0.1928], ["O", 0.1031, 0.6286, 0.2668], ["O", 0.7414, 0.4024, 0.3769], ["O", 0.5149, 0.1726, 0.2397], ["O", 0.541, 0.5423, 0.6559], ["O", 0.9089, 0.4943, 0.2426], ["O", 0.3564, 0.5071, 0.9464], ["O", 0.4117, 0.3329, 0.1143], ["O", 0.3378, 0.3882, 0.7328], ["O", 0.0712, 0.1967, 0.112], ["O", 0.4419, 0.2094, 0.6564], ["O", 0.8232, 0.6122, 0.0503], ["O", 0.1779, 0.6379, 0.9913], ["Ge", 0.7696, 0.027, 0.2761], ["O", 0.6065, 0.8901, 0.8661], ["O", 0.583, 0.6656, 0.9162], ["Ge", 0.594, 0.8523, 0.207], ["O", 0.9115, 0.4515, 0.9179], ["O", 0.7548, 0.6219, 0.3415], ["O", 0.2784, 0.175, 0.2186], ["O", 0.4754, 0.9962, 0.699], ["O", 0.8882, 0.3087, 0.0841], ["O", 0.8393, 0.0984, 0.7119], ["O", 0.0353, 0.2651, 0.57], ["O", 0.8125, 0.0766, 0.9274], ["O", 0.697, 0.9462, 0.1792], ["O", 0.7, 0.0127, 0.3988], ["O", 0.0804, 0.0514, 0.6058], ["O", 0.3629, 0.8829, 0.4912], ["O", 0.9722, 0.4577, 0.6937], ["Ge", 0.6912, 0.1524, 0.9248], ["Ge", 0.5352, 0.3888, 0.0635], ["O", 0.4348, 0.6954, 0.5231], ["O", 0.4324, 0.8005, 0.7304], ["O", 0.7523, 0.1588, 0.2377], ["O", 0.1881, 0.4337, 0.3632], ["Ge", 0.9128, 0.1153, 0.8338], ["O", 0.5262, 0.3618, 0.9233], ["Ge", 0.4731, 0.9074, 0.8138], ["Ge", 0.6351, 0.1963, 0.1658], ["Ge", 0.4707, 0.5622, 0.5321], ["Ga", 0.3559, 0.7934, 0.1789], ["O", 0.7996, 0.8263, 0.4665], ["O", 0.9722, 0.6849, 0.4507], ["O", 0.2653, 0.2845, 0.5272], ["O", 0.9429, 0.4428, 0.4718], ["Ge", 0.679, 0.5872, 0.6782], ["O", 0.7378, 0.2848, 0.911], ["O", 0.9575, 0.2468, 0.8606], ["Ge", 0.8738, 0.323, 0.9456], ["Ge", 0.8931, 0.515, 0.7964], ["O", 0.8093, 0.3051, 0.6132]]}, "run_times": ["r²SCAN and HSE06 on the channel's crystal in our DFT code (8 atoms): 8 s on 16 vCPUs (Intel Xeon).", "melt, quench and vibrations of the glass with PET-MAD, 6 runs (115 atoms): 2,161 to 2,364 s each on 4 vCPUs (AMD EPYC).", "r²SCAN relaxation of the glass in our DFT code, 6 runs (115 atoms): 174 to 769 s each on 16 vCPUs (AMD EPYC, Intel Xeon).", "levels of the glass in our DFT code, once with HSE06 and twice with dielectric-dependent PBE0, 6 runs (115 atoms): 509 to 985 s each on 16 vCPUs (AMD EPYC, Intel Xeon).", "melt and quench of the insulator on the channel with PET-MAD, 10 runs (289 atoms): 1,034 to 2,108 s each on 16 vCPUs (AMD EPYC, Intel Xeon).", "r²SCAN relaxation of the stack in our DFT code, 10 runs (385 atoms): 196 to 466 s each on 16 vCPUs (AMD EPYC, Intel Xeon)."]}